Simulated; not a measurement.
{"material": "amorphous SiO₂/largely crystalline HfO₂ with an oxide layer of 50% Al and 50% Be, at 3.6×10¹⁴ cations/cm²", "family": "thinner and thicker dipole layers between amorphous silica and largely crystalline hafnia", "design": {"dopant": "Be", "codopant": "Al", "share": 50, "cations": 4}, "added_cations_1e14_per_cm2": {"Al": 1.81, "Be": 1.81}, "method": "Learned potentials made this structure. NEP89 quenched the two films, and PET-MAD relaxed them, and then, with every mass set to 25 u, melted the middle of the stack at 5000 K, held it at 3200 K for 4.5 ps, cooled it to 1400 K in 9 ps and then to 100 K, and relaxed it. r²SCAN at 500 eV (PAW, Γ point, dipole correction) then relaxed it for up to 12 steps, towards 0.12 eV/Å. Atoms tagged 0 stayed where the potentials put them, and those tagged 2 moved as one body. The undoped stacks' and crystalline oxides' values were calculated beforehand in the DFT code, with the same PAW files. A threshold shift is the vacuum step of a blank, which is the same stack with a layer of HfO₂, less this stack's. The blank's layer has as many cations as this one. What HSE06 adds to the blank is taken from a blank with eight. No cell was tested for whether bonds still join the silica to the hafnia.", "check_against_measurements": "At this dose the method failed its check. With La, Al and Y, mean shifts from the blank were 0.165 V off, where predicting no shift gives 0.166, though the three came out in the measured order. From the stack with no layer, which wasn't the check's zero, they were 0.05 V off. The measured values were interpolated or scaled from other doses, and the other elements and quantities are unchecked at this one. Measured with Al alone, in other stacks: +40 mV for each 10¹⁴/cm² (Suarez-Segovia et al., IEEE Electron Device Letters), and +0.12 V for 0.56 nm of its oxide (Zheng et al., IEEE Transactions on Electron Devices, 2022). No measured shift was compared for Be.", "limits": "There is no silicon channel, gate metal or fixed charge, and the layer was put at the interface by hand. The potentials have no explicit long-range electrostatics. PET-MAD's energies favour large dipoles more than r²SCAN's do, so it probably exaggerates differences between layers. The slab's free faces can set its gap. The melt's height is fixed by an assumed volume for each oxide, which the added thickness mostly repeats.", "note": "This is one small glass. Its step scatters from glass to glass by 0.6 to 1.2 V, depending on the layer, so only the mean of many is a prediction. A state's shares are as the DFT code divides it among the atoms, and another division would give other shares.", "zero_of_the_shifts": "The blank only adds HfO₂ to HfO₂, which should shift nothing, yet its vacuum step lies 0.21 ± 0.05 V from that of the stack with no layer, for an unknown cause. So the zero of these shifts is unsure by about that much, and those from the blank were mostly more negative than the measured ones.", "threshold_shift_of_all_cells_V": {"mean": 0.135, "standard_error": 0.071, "cells": 126, "mean_from_the_stack_with_no_layer": 0.341}, "r2SCAN": {"vacuum_step_hafnia_less_silica_eV": -0.632, "slab_gap_eV": 3.934, "highest_filled_state_shares": {"O": 0.95, "Si": 0.0, "Hf": 0.05, "Al": 0.0, "Be": 0.0}, "lowest_empty_state_shares": {"O": 0.37, "Si": 0.01, "Hf": 0.61, "Al": 0.01, "Be": 0.0}, "threshold_shift_V": -0.129, "largest_force_left_eV_per_angstrom": 0.139, "dopants": {"Al": {"effective_coordination_number": 3.93, "oxygen_bond_angstrom": 1.768, "share_of_its_oxygens_on_Si": 0.62, "share_of_its_oxygens_on_Hf": 0.5}, "Be": {"effective_coordination_number": 3.22, "oxygen_bond_angstrom": 1.578, "share_of_its_oxygens_on_Si": 0.0, "share_of_its_oxygens_on_Hf": 1.0}}, "Si_O_Si_bridges": 40, "oxygens_on_one_Si": 16, "O_O_bonds": 0}, "structure_from_the_learned_potentials": {"cell_angstrom": [10.5, 10.5, 27.0], "elements": "O Si O O O Si Si Si Si O O Si O O Si O O Si O O O Si O O O O O Si Si Si O O O O O Si O Si O Si O O O Si Si O O O Si Si O O Si O Si O O O O O O Si O O Si O O O O O O Si Hf O O Hf O Hf O Hf O O Hf O Hf O O O O O Hf Hf Hf O O Hf O O O Hf O Hf O Hf O O O O Hf Hf Hf Hf O Hf O O O Hf O O O O O Hf O Hf O O O O Hf O O O O Hf O O O O O Hf O O O O Al O Be Be Al O O", "tags": "000101101000011110101101111000110100010111000001100111101000011001010111222211211122221111112221221122221111221112222112212122111112211121222211111111111", "positions_angstrom": [[9.705, 2.914, 5.208], [5.353, 4.503, 6.619], [2.316, 9.972, 5.733], [7.454, 3.463, 10.718], [0.91, 6.389, 7.549], [10.272, 5.966, 15.946], [6.686, 9.753, 10.94], [0.956, 6.766, 5.95], [2.928, 9.918, 14.081], [6.154, 0.969, 7.815], [7.594, 1.298, 5.646], [10.492, 2.656, 8.359], [0.578, 3.699, 7.263], [9.371, 7.138, 10.235], [4.025, 3.773, 9.253], [1.455, 6.969, 10.093], [2.346, 10.439, 10.187], [9.18, 1.547, 5.985], [7.283, 8.703, 9.862], [6.654, 5.392, 6.24], [9.261, 4.773, 11.929], [2.645, 1.0, 11.409], [1.204, 1.643, 8.736], [0.317, 8.864, 11.808], [6.932, 10.039, 14.741], [7.782, 0.292, 11.415], [0.843, 4.186, 13.49], [7.882, 5.614, 7.245], [3.874, 9.891, 6.27], [2.011, 6.292, 8.734], [9.468, 5.594, 14.546], [6.868, 6.145, 10.205], [5.508, 2.968, 6.102], [0.336, 6.642, 12.575], [10.183, 0.298, 5.635], [0.75, 9.684, 6.198], [4.953, 0.424, 5.567], [7.892, 7.27, 9.554], [9.308, 1.839, 7.583], [10.187, 5.239, 13.154], [10.149, 0.085, 10.036], [5.051, 4.184, 10.552], [0.666, 5.363, 5.126], [6.073, 1.426, 6.249], [3.725, 6.947, 6.432], [9.153, 5.271, 6.401], [5.13, 4.514, 8.24], [2.657, 4.702, 9.182], [9.053, 3.422, 11.054], [10.303, 4.247, 5.942], [4.221, 5.457, 5.974], [9.917, 3.397, 9.682], [1.0, 0.118, 9.198], [9.72, 9.569, 15.66], [6.672, 4.576, 9.815], [3.804, 10.355, 7.834], [1.527, 2.157, 11.465], [2.442, 7.147, 5.496], [4.506, 8.368, 6.195], [0.769, 9.697, 7.832], [0.193, 8.203, 5.733], [7.035, 8.71, 13.685], [6.205, 8.997, 12.299], [7.91, 7.113, 7.896], [4.909, 0.551, 8.783], [2.219, 0.295, 12.873], [7.689, 4.542, 8.466], [4.158, 2.161, 9.02], [3.37, 6.848, 8.028], [5.396, 10.363, 10.125], [3.241, 8.412, 13.529], [0.224, 7.435, 11.088], [0.845, 6.398, 21.435], [0.837, 2.396, 19.867], [0.845, 4.921, 20.051], [4.343, 1.144, 21.448], [5.194, 1.042, 16.964], [4.467, 3.375, 12.651], [2.595, 5.247, 21.867], [2.794, 4.4, 15.293], [4.762, 4.021, 16.133], [4.735, 8.687, 15.994], [6.092, 3.807, 20.341], [6.095, 10.496, 21.874], [0.841, 1.141, 21.447], [7.841, 10.174, 20.053], [2.608, 8.705, 18.029], [2.535, 3.555, 18.331], [1.654, 9.682, 15.083], [9.115, 6.24, 17.044], [8.91, 0.685, 15.095], [4.235, 2.596, 17.611], [7.843, 6.397, 21.438], [4.34, 7.645, 19.86], [0.843, 10.176, 20.046], [0.921, 2.166, 13.399], [2.592, 2.438, 21.822], [7.838, 2.397, 19.862], [3.549, 6.359, 16.175], [0.034, 8.668, 13.891], [6.096, 7.687, 21.815], [7.842, 1.146, 21.446], [4.344, 10.172, 20.058], [2.593, 3.805, 20.346], [3.926, 5.279, 13.702], [10.362, 2.087, 15.26], [0.88, 0.678, 17.495], [9.53, 8.789, 18.154], [6.093, 9.059, 20.343], [9.592, 9.062, 20.332], [7.848, 7.566, 17.855], [4.369, 7.129, 14.494], [2.609, 2.575, 16.211], [4.344, 6.392, 21.442], [2.587, 7.69, 21.812], [9.585, 2.441, 21.823], [7.839, 7.647, 19.853], [0.91, 2.636, 17.428], [0.927, 4.798, 16.234], [9.594, 5.252, 21.865], [4.342, 4.921, 20.052], [8.605, 8.422, 13.485], [9.593, 7.692, 21.802], [4.42, 7.665, 17.666], [4.34, 2.393, 19.862], [2.592, 9.058, 20.338], [6.31, 7.4, 14.289], [5.945, 3.1, 13.802], [9.637, 3.469, 18.133], [6.131, 6.3, 17.481], [0.81, 9.27, 17.117], [9.594, 10.497, 21.863], [6.093, 5.246, 21.866], [7.21, 3.972, 16.167], [4.179, 0.276, 14.518], [7.842, 2.809, 17.696], [2.588, 10.495, 21.866], [10.066, 0.252, 13.321], [7.842, 4.924, 20.05], [0.845, 7.646, 19.849], [6.09, 2.438, 21.816], [9.591, 3.809, 20.346], [5.985, 3.636, 18.265], [4.09, 1.681, 11.651], [2.889, 2.927, 13.781], [0.531, 7.388, 15.59], [9.494, 0.43, 11.593], [8.066, 1.156, 16.799], [6.057, 4.798, 17.054], [6.066, 3.614, 15.198], [5.362, 10.339, 15.7], [9.515, 2.23, 12.048], [6.163, 8.754, 18.204]]}, "structure_after_r2SCAN": {"cell_angstrom": [10.5, 10.5, 27.0], "elements": "O Si O O O Si Si Si Si O O Si O O Si O O Si O O O Si O O O O O Si Si Si O O O O O Si O Si O Si O O O Si Si O O O Si Si O O Si O Si O O O O O O Si O O Si O O O O O O Si Hf O O Hf O Hf O Hf O O Hf O Hf O O O O O Hf Hf Hf O O Hf O O O Hf O Hf O Hf O O O O Hf Hf Hf Hf O Hf O O O Hf O O O O O Hf O Hf O O O O Hf O O O O Hf O O O O O Hf O O O O Al O Be Be Al O O", "tags": "000101101000011110101101111000110100010111000001100111101000011001010111222211211122221111112221221122221111221112222112212122111112211121222211111111111", "positions_angstrom": [[9.705, 2.914, 5.208], [5.353, 4.503, 6.619], [2.316, 9.972, 5.733], [7.317, 3.38, 10.6], [0.91, 6.389, 7.549], [9.873, 5.699, 15.838], [6.588, 9.606, 10.951], [0.956, 6.766, 5.95], [2.75, 9.585, 13.924], [6.154, 0.969, 7.815], [7.594, 1.298, 5.646], [10.492, 2.656, 8.359], [0.578, 3.699, 7.263], [9.331, 6.965, 10.187], [3.982, 3.746, 9.206], [1.442, 6.88, 10.11], [2.166, 10.304, 10.15], [9.18, 1.547, 5.985], [7.311, 8.672, 9.849], [6.654, 5.392, 6.24], [9.166, 4.656, 11.815], [2.397, 0.856, 11.378], [1.204, 1.643, 8.736], [0.197, 8.708, 11.734], [6.618, 9.581, 14.636], [7.651, 0.075, 11.624], [0.7, 3.995, 13.505], [7.882, 5.614, 7.245], [3.874, 9.891, 6.27], [2.011, 6.292, 8.734], [9.186, 5.381, 14.374], [6.775, 6.122, 10.166], [5.508, 2.968, 6.102], [0.257, 6.452, 12.535], [10.183, 0.298, 5.635], [0.75, 9.684, 6.198], [4.953, 0.424, 5.567], [7.857, 7.213, 9.545], [9.308, 1.839, 7.583], [10.052, 5.047, 13.074], [9.978, 0.083, 9.944], [4.957, 4.152, 10.514], [0.666, 5.363, 5.126], [6.073, 1.426, 6.249], [3.725, 6.947, 6.432], [9.153, 5.271, 6.401], [5.13, 4.514, 8.24], [2.626, 4.674, 9.116], [8.905, 3.297, 10.99], [10.303, 4.247, 5.942], [4.221, 5.457, 5.974], [9.862, 3.333, 9.676], [0.875, 0.113, 9.177], [9.43, 9.426, 15.432], [6.586, 4.557, 9.745], [3.804, 10.355, 7.834], [1.168, 1.885, 11.554], [2.442, 7.147, 5.496], [4.506, 8.368, 6.195], [0.769, 9.697, 7.832], [0.193, 8.203, 5.733], [6.794, 8.328, 13.535], [5.987, 8.702, 12.158], [7.91, 7.113, 7.896], [4.909, 0.551, 8.783], [2.093, 0.081, 12.806], [7.689, 4.542, 8.466], [4.157, 2.158, 8.918], [3.37, 6.848, 8.028], [5.382, 10.328, 10.109], [3.098, 8.141, 13.24], [0.162, 7.273, 11.055], [0.272, 5.892, 21.135], [0.264, 1.89, 19.567], [0.272, 4.415, 19.751], [3.77, 0.638, 21.147], [4.826, 0.614, 16.851], [4.31, 3.221, 12.477], [2.022, 4.741, 21.567], [2.366, 4.168, 15.024], [4.276, 3.57, 15.854], [4.337, 8.283, 15.754], [5.52, 3.301, 20.041], [5.522, 9.99, 21.574], [0.268, 0.635, 21.147], [7.268, 9.668, 19.753], [2.1, 8.282, 17.798], [2.025, 3.046, 17.977], [1.452, 9.297, 14.874], [8.634, 5.85, 16.861], [8.482, 0.413, 14.719], [3.716, 2.134, 17.299], [7.271, 5.891, 21.138], [3.767, 7.139, 19.56], [0.27, 9.67, 19.746], [0.829, 1.865, 13.563], [2.019, 1.932, 21.522], [7.265, 1.891, 19.562], [3.104, 6.01, 15.851], [-0.185, 8.467, 13.776], [5.523, 7.181, 21.515], [7.27, 0.64, 21.146], [3.771, 9.666, 19.758], [2.02, 3.299, 20.046], [3.659, 5.023, 13.425], [9.849, 1.874, 15.116], [0.485, 0.314, 17.235], [8.932, 8.402, 17.875], [5.52, 8.553, 20.043], [9.019, 8.556, 20.032], [7.276, 7.123, 17.565], [4.115, 6.812, 14.235], [1.903, 2.233, 15.697], [3.771, 5.886, 21.142], [2.014, 7.184, 21.512], [9.013, 1.935, 21.523], [7.266, 7.141, 19.552], [0.33, 2.249, 17.101], [0.526, 4.574, 16.132], [9.021, 4.746, 21.565], [3.77, 4.415, 19.752], [8.376, 8.162, 13.32], [9.021, 7.186, 21.502], [3.866, 7.243, 17.396], [3.767, 1.887, 19.562], [2.019, 8.552, 20.038], [6.081, 6.992, 14.093], [5.757, 2.764, 13.605], [9.053, 3.014, 17.863], [5.581, 5.862, 17.23], [0.266, 8.891, 17.003], [9.022, 9.991, 21.563], [5.52, 4.74, 21.566], [6.73, 3.63, 16.002], [3.978, -0.047, 14.413], [7.277, 2.327, 17.44], [2.016, 9.989, 21.566], [9.962, 0.065, 13.207], [7.27, 4.418, 19.75], [0.272, 7.14, 19.549], [5.517, 1.932, 21.516], [9.018, 3.303, 20.046], [5.39, 3.177, 17.986], [3.813, 1.606, 11.408], [2.767, 2.692, 13.566], [0.079, 7.172, 15.568], [9.369, 0.382, 11.526], [7.608, 0.777, 16.426], [5.536, 4.359, 16.842], [5.658, 3.225, 15.004], [5.092, 9.906, 15.608], [9.211, 2.109, 12.015], [5.612, 8.332, 17.92]]}, "run_times": ["melt and quench of 2 cells with the learned potential PET-MAD, 64 runs (153 atoms): 2,022 to 5,559 s each on 4 vCPUs (AMD EPYC, Intel Xeon).", "r²SCAN relaxation, 128 runs (153 atoms): 87 to 717 s each on 16 vCPUs (AMD EPYC, Intel Xeon).", "HSE06 single point, 4 runs (153 atoms): 352 to 826 s each on 16 vCPUs (AMD EPYC, Intel Xeon)."]}